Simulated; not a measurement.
{"subject": "A step of wet etching: the Ti–O bond of Ti(OH)₃–OTi(OH)₃, attacked in water by water, with 1 further water molecule", "context": "The cluster is a free molecule that stands for one site of TiO₂, with no lattice to hold it. A metal starts with at most four neighbours here, fewer than it has in many solids, and so may react far more easily than its film. Its levels include its uptake of water, which is taken to be fast, so they aren't like for like with a nonmetal's. It can take up only the case's own few waters, which it shares with any second metal, so it may still have too few. The etchant is met in rinses and every aqueous bath. Clusters and etchants are crossed systematically, so this needn't be a workable etch, and one step's rate isn't a film's etch rate.", "cluster_smiles": "[OH][Ti]([OH])([OH])[O:2][Ti:1]([OH])([OH])[OH]", "etchant_smiles": "[OH2:3]", "numbered_atoms": "1 is the centre, 2 leaves it, and 3 or an atom like it attacks. Protons on N, O, S and halogens are free to move, so the names are of the starting forms.", "total_charge": 0, "method": {"search": "A learned potential (OrbMol-v2), with a correction for the solvent that we fitted to DFT, searched at random for the complexes, intermediates and saddles, with protons passing directly or by way of the other molecules. It kept only paths on which the named etchant breaks the named bond, though a water may bind the centre too, and which leave the cluster's other bonds whole. So an attack by another of the molecules, on another bond or on a capping group may be faster. It also left out structures with a further bridge to a metal, which can be much lower. Most of that search ran on a quicker network that we taught to copy the potential, which then refined the lowest. A second search tried more of the waters on each metal, and other ways of sharing them and their protons, at the minima and saddles of the likelier paths, and a third did so again at those that then seemed to decide the barrier. DFT converged those that seemed clearly lower, and ωB97M-V chose among them. B3LYP-D4 binds each of a metal's ligands about 10 kJ/mol more weakly than ωB97M-V. That, and its liking for H₃O⁺, were then allowed for in choosing those forms, the paths and the side wells. All structures are closed shells, so no path by way of radicals, or of the solid's own electrons and holes, was searched.", "structures_and_vibrations": "B3LYP-D4 in PySCF, in a C-PCM continuum of water with SMD's radii (but at least 2 Å for metals), then converged the lowest candidates, followed each saddle downhill to both its ends by relaxations in short steps, and gave the vibrations, by differences of its forces. Its basis is def2-SVP on H to F, and def2-TZVP on heavier atoms without the main groups' f functions, with diffuse functions on N, chalcogens and halogens. Every structure, vibration and energy here is from DFT or beyond. ", "energies": "Final energies are single points by PySCF, in the def2-TZVPD basis with density fitting, in SMD's continuum of water at 25 °C, with SMD18's radii for Br and I and at least 2 Å for each metal. Elements past Kr have def2's scalar-relativistic core potentials, and there is no other relativity, no spin–orbit coupling and no counterpoise correction. The second continuum is C-PCM, with 1.2 times the van der Waals radii (1.32 Å for H, and at least 2.4 Å for metals) and no surface tensions. The values in a vacuum are on the same structures. There most ions with two or more negative charges don't bind their last electrons, which only the basis holds in. CCSD(T) is a composite estimate of its basis limit in a vacuum, with ωB97M-V's solvation energy added: Hartree–Fock in quadruple zeta, MP2's correlation extrapolated from triple and quadruple zeta (both by PySCF), and Psi4's DLPNO-CCSD(T) less its local MP2 in triple zeta, with its normal cut-offs, but for a tight one on pairs and looser ones on triples. The bases are jun-cc-pV(n+d)Z for H, B to F and Al to Cl, cc-pwCVnZ for the d block, and aug-cc-pwCVnZ less its highest diffuse shell for the heavier p block, with core potentials from Cu on. The d block's outer cores and the heavier p block's d shells are correlated, and other cores are frozen. On 14 small reactions of ours, the local approximation was 0.014 eV (0.6% of their mean size) from canonical CCSD(T) on average, and at most 0.04 eV (3%), and bound every complex a little too weakly.", "charges_and_bond_orders": "Charges, Wiberg's bond orders (both in intrinsic atomic orbitals) and frontier levels are ωB97M-V's in SMD. Atoms are numbered by their lines in that point's own structure, and angles are in degrees.", "free_energies": "A free energy adds to each method's energy the zero-point and thermal terms of a rigid rotor and harmonic oscillator, with Grimme's free-rotor entropy for soft modes, at 1 mol/L. Each state is the lowest arrangement that was found for it, with no symmetry number or entropy of conformers, so values are for one bond. Changes of conformer and of hydrogen bonds, the moves of protons away from an intermediate's centre or within the reactants' and products' complexes, and a metal's uptake of water are all taken to be fast.", "barriers_and_rates": "The barrier is the largest rise in free energy along the path, from the separate reactants, their complex, or any intermediate that is reached before that rise's top. B3LYP-D4, with estimated thermal terms, judges which minima off the path are so reached. But where such a minimum seemed deep enough to raise the barrier, and its way in lay within about 30 kJ/mol of that top, ωB97M-V at 25 °C settles it for all methods. Every method's barrier is along the path that is lowest by ωB97M-V, which needn't be its own lowest. Rates are Eyring's, with no tunnelling or recrossing. The continuum is that of pure water at 25 °C at every temperature, which is a rough stand-in for a hot or concentrated bath, and its own entropy is counted in the energy. Bringing molecules together costs a gas's entropy here, so a barrier from the separate reactants probably grows too fast with temperature, by roughly 15 kJ/mol in 100 K, and these rates give no reliable activation energy."}, "known_errors": "These calculations missed their check against measurements, in every method. On 31 measured rates of molecules in water, ωB97M-V's barriers are 13 kJ/mol (17%) off on average, which is over a hundredfold in rate. It orders 49 of 53 clearly different pairs of molecules' rates rightly, but its differences are about as far off as the measured ones are large. Against 19 etch rates of Si, Ge and their compounds, each taken as one site's barrier, it's 27 kJ/mol (30%) off, and orders only 16 of 21 clear pairs rightly, so it doesn't predict selectivities. Its 22 activation energies are 30 kJ/mol (51%) too low on average. No molecule tested an oxidation, fluoride's attack on Si, or any bond of Si or Ge but Si–O, and nothing tested HfO₂, ZrO₂, a low-k film or any III–V compound but AlN. For metals, ωB97M-V's barriers are 15 kJ/mol (29%) too low on average for eight exchanges on dissolved Al and Ga. Against nine etch rates of metals' oxides they are 44 (54%) too low, and order only 8 of 14 clear pairs rightly. In our own tests, three new searches in place of the one, with an earlier and less thorough way of following them up, moved 102 barriers by 4 kJ/mol (6%) on average, 13 of them by over 10, and by at most 26. Converging and vibrating the structures again in a triple-zeta basis on every atom moved 21 smaller cases' barriers by 1.2 kJ/mol (1.4%) on average, and by at most 4. The forces leave out the grid's response. Adding it, on a finer grid, moved 34 structures' free energies by 0.3 kJ/mol on average (0.4% of a typical barrier), and by at most 3.", "separate_reactants": {"about": "The zero of every level is the cluster alone at 1 mol/L, and the etchant together with its waters at 27.7 mol/L, which is pure water's 55.3 shared among such clusters, each in the continuum. Its metal has taken up no more water there, so the other levels include any that it then binds.", "cluster": {"centre": "Ti6", "centre's_charge": 1.53, "centre's_neighbours": [{"atoms": "Ti6–O5", "group": "O(Ti), which leaves", "length_ang": 1.803, "bond_order": 0.99, "charge": -0.75, "hydrogen_bonds_accepted": 0}, {"atoms": "Ti6–O7", "group": "OH", "length_ang": 1.813, "bond_order": 0.99, "charge": -0.79, "hydrogen_bonds_accepted": 0, "angle_from_the_leaving_atom": 113}, {"atoms": "Ti6–O8", "group": "OH", "length_ang": 1.843, "bond_order": 0.87, "charge": -0.8, "hydrogen_bonds_accepted": 1, "angle_from_the_leaving_atom": 102}, {"atoms": "Ti6–O9", "group": "OH", "length_ang": 1.822, "bond_order": 0.96, "charge": -0.8, "hydrogen_bonds_accepted": 0, "angle_from_the_leaving_atom": 112}], "highest_filled_eV": -11.124, "lowest_empty_eV": 0.459}, "etchant_with_its_waters": {"molecules": "2 H₂O", "highest_filled_eV": -11.431}}, "mechanism": "hydrolysis, in which the metal's uptake of water isn't counted as a step of its own", "lowest_path_found": [{"point": "the reactants' complex", "molecules": "Ti₂H₆O₇ + 2 H₂O", "free_energy_at_25_C_kJ_per_mol": {"ωB97M-V": 11.0, "PBE0-D3(BJ)": 3.5, "r²SCAN-D4": 1.8, "LC-ωPBE-D3(BJ)": 12.7, "ωB97M-V in C-PCM": 10.9}, "energy_without_thermal_terms_by_ωB97M-V_kJ_per_mol": -48.7, "centre": "Ti6", "centre's_charge": 1.52, "centre's_neighbours": [{"atoms": "Ti6–O5", "group": "O(Ti), which leaves", "length_ang": 1.838, "bond_order": 0.85, "charge": -0.77, "hydrogen_bonds_accepted": 0}, {"atoms": "Ti6–O7", "group": "OH", "length_ang": 1.825, "bond_order": 0.97, "charge": -0.79, "hydrogen_bonds_accepted": 0, "angle_from_the_leaving_atom": 113}, {"atoms": "Ti6–O8", "group": "OH", "length_ang": 1.809, "bond_order": 1.0, "charge": -0.81, "hydrogen_bonds_accepted": 0, "angle_from_the_leaving_atom": 106}, {"atoms": "Ti6–O9", "group": "OH", "length_ang": 1.811, "bond_order": 1.0, "charge": -0.81, "hydrogen_bonds_accepted": 0, "angle_from_the_leaving_atom": 108}]}, {"point": "saddle 1", "what": "Between the two ends of its descents, Ti6–O5 breaks.", "unstable_mode_per_cm": "61i", "that_mode_mostly_changes": ["O5–Ti6"], "free_energy_at_25_C_kJ_per_mol": {"ωB97M-V": 43.7, "PBE0-D3(BJ)": 49.1, "r²SCAN-D4": 38.8, "LC-ωPBE-D3(BJ)": 48.4, "ωB97M-V in C-PCM": 38.9}, "energy_without_thermal_terms_by_ωB97M-V_kJ_per_mol": -12.9, "centre": "Ti6", "centre's_charge": 1.53, "centre's_neighbours": [{"atoms": "Ti6–O5", "group": "OH(Ti), which leaves", "length_ang": 3.019, "bond_order": 0.05, "charge": -0.82, "hydrogen_bonds_accepted": 0}, {"atoms": "Ti6–O7", "group": "OH", "length_ang": 1.82, "bond_order": 1.0, "charge": -0.78, "hydrogen_bonds_accepted": 0, "angle_from_the_leaving_atom": 174}, {"atoms": "Ti6–O8", "group": "OH", "length_ang": 1.832, "bond_order": 0.93, "charge": -0.81, "hydrogen_bonds_accepted": 0, "angle_from_the_leaving_atom": 74}, {"atoms": "Ti6–O9", "group": "OH", "length_ang": 1.859, "bond_order": 0.81, "charge": -0.8, "hydrogen_bonds_accepted": 1, "angle_from_the_leaving_atom": 72}, {"atoms": "Ti6–O10", "group": "OH", "length_ang": 1.793, "bond_order": 1.05, "charge": -0.78, "hydrogen_bonds_accepted": 0, "angle_from_the_leaving_atom": 78}]}, {"point": "the products' complex", "molecules": "2 TiH₄O₄ + H₂O", "free_energy_at_25_C_kJ_per_mol": {"ωB97M-V": 38.0, "PBE0-D3(BJ)": 30.3, "r²SCAN-D4": 30.1, "LC-ωPBE-D3(BJ)": 36.5, "ωB97M-V in C-PCM": 36.0}, "energy_without_thermal_terms_by_ωB97M-V_kJ_per_mol": -10.9, "centre": "Ti6", "centre's_charge": 1.54, "centre's_neighbours": [{"atoms": "Ti6–O5", "group": "OH(Ti), which leaves", "length_ang": 3.805, "bond_order": 0, "charge": -0.79, "hydrogen_bonds_accepted": 0}, {"atoms": "Ti6–O7", "group": "OH", "length_ang": 1.773, "bond_order": 1.13, "charge": -0.76, "hydrogen_bonds_accepted": 0}, {"atoms": "Ti6–O8", "group": "OH", "length_ang": 1.857, "bond_order": 0.83, "charge": -0.8, "hydrogen_bonds_accepted": 1}, {"atoms": "Ti6–O9", "group": "OH", "length_ang": 1.81, "bond_order": 1.02, "charge": -0.77, "hydrogen_bonds_accepted": 0}, {"atoms": "Ti6–O11", "group": "OH", "length_ang": 1.844, "bond_order": 0.86, "charge": -0.79, "hydrogen_bonds_accepted": 1}]}], "barrier": {"at_25_C_kJ_per_mol": {"ωB97M-V": 43.7, "PBE0-D3(BJ)": 49.1, "r²SCAN-D4": 38.8, "LC-ωPBE-D3(BJ)": 48.4, "ωB97M-V in C-PCM": 38.9}, "range_over_the_methods_kJ_per_mol": 10.3, "that_range_as_percent_of_ωB97M-V's_barrier": 24, "by_ωB97M-V_it_runs": "from the separate reactants to saddle 1", "its_parts_by_ωB97M-V_kJ_per_mol": {"energy_in_a_vacuum": -17.5, "the_continuum": 4.6, "zero_point_energy": 11.2, "thermal_enthalpy": -5.8, "minus_T_times_entropy": 51.2}, "the_same_rise_by_the_structures'_B3LYP-D4_kJ_per_mol": 51.4}, "rates": [{"celsius": 25, "barrier_by_ωB97M-V_kJ_per_mol": 43.7, "log10_of_the_rate_per_second_in_pure_water": {"ωB97M-V": 5.1, "PBE0-D3(BJ)": 4.2, "r²SCAN-D4": 6.0, "LC-ωPBE-D3(BJ)": 4.3, "ωB97M-V in C-PCM": 6.0}}, {"celsius": 80, "barrier_by_ωB97M-V_kJ_per_mol": 53.0, "log10_of_the_rate_per_second_in_pure_water": {"ωB97M-V": 5.0, "PBE0-D3(BJ)": 4.2, "r²SCAN-D4": 5.7, "LC-ωPBE-D3(BJ)": 4.3, "ωB97M-V in C-PCM": 5.7}}, {"celsius": 160, "barrier_by_ωB97M-V_kJ_per_mol": 66.4, "log10_of_the_rate_per_second_in_pure_water": {"ωB97M-V": 4.9, "PBE0-D3(BJ)": 4.3, "r²SCAN-D4": 5.5, "LC-ωPBE-D3(BJ)": 4.4, "ωB97M-V in C-PCM": 5.5}}], "net_reaction": {"about": "That bond's reaction with the neutral reagent, between separate molecules in the continuum with no explicit water, each at 1 mol/L but for water, which is pure. Against eight measured equilibria, ωB97M-V's net reactions are 28 kJ/mol (109%) too favourable for the four in which HF replaces a borate's OH, and 6 (47%) off on average for the rest.", "smiles": "O + [OH][Ti]([OH])([OH])[O][Ti]([OH])([OH])[OH] >> [OH][Ti]([OH])([OH])[OH] + [OH][Ti]([OH])([OH])[OH]", "free_energy_at_25_C_kJ_per_mol": {"ωB97M-V": 10.6, "PBE0-D3(BJ)": 14.3, "r²SCAN-D4": 14.1, "LC-ωPBE-D3(BJ)": 12.0, "CCSD(T)": 25.3, "ωB97M-V in C-PCM": 9.7}, "energy_without_thermal_terms_by_ωB97M-V_kJ_per_mol": 41.7}, "starts_in_the_search": 11663, "series": ["M(OH)₃–OM(OH)₃, in which what changes is the element M", "Ti(OH)₃–OTi(OH)₃ with each etchant"], "structures_ang": {"the separate cluster": ["O -1.790 0.089 1.139", "Ti -1.067 1.429 0.166", "O -0.587 2.858 1.194", "O -2.197 2.038 -1.131", "O 0.405 0.627 -0.563", "Ti 1.207 -0.985 -0.468", "O 2.856 -0.917 0.282", "O 0.030 -1.947 0.574", "O 1.415 -1.752 -2.107", "H -1.312 -0.775 1.121", "H -0.229 2.789 2.094", "H -2.827 1.477 -1.610", "H 3.134 -0.312 0.989", "H 0.258 -2.747 1.076", "H 0.703 -1.872 -2.757"], "the reactants' complex": ["O 0.544 3.697 -0.095", "Ti 0.112 1.930 -0.157", "O -1.422 1.706 0.779", "O -0.178 1.342 -1.892", "O 1.387 0.846 0.502", "Ti 1.594 -0.898 1.044", "O 3.191 -1.193 1.877", "O 1.418 -1.911 -0.444", "O 0.250 -1.279 2.198", "O -0.946 -1.280 -1.652", "O -2.100 -0.950 0.820", "H 1.445 4.059 -0.092", "H -1.792 0.790 0.863", "H -0.605 1.898 -2.564", "H 4.056 -1.159 1.437", "H 0.584 -1.809 -0.973", "H -0.672 -1.245 1.837", "H -1.326 -1.689 -2.444", "H -0.737 -0.343 -1.892", "H -2.979 -1.338 0.950", "H -1.825 -1.176 -0.102"], "saddle 1": ["O 3.027 1.569 -1.092", "Ti 1.456 0.621 -1.141", "O -0.164 1.484 -1.537", "O 1.706 -0.171 -2.769", "O 1.193 -0.917 -0.131", "Ti -1.618 -1.156 0.944", "O -3.242 -1.379 1.735", "O -0.944 -2.858 0.879", "O -0.659 -0.036 2.077", "O -1.906 -0.382 -0.646", "O 1.205 1.463 0.915", "H 3.392 1.940 -0.274", "H -0.389 2.292 -1.048", "H 1.080 -0.754 -3.227", "H -3.990 -0.782 1.570", "H -0.441 -3.225 0.135", "H -1.069 0.334 2.875", "H -1.336 0.337 -1.034", "H 1.224 -1.760 -0.609", "H 0.488 0.973 1.407", "H 0.988 2.406 0.973"], "the products' complex": ["O 1.320 -0.820 2.231", "Ti 2.102 -0.003 0.748", "O 3.920 0.078 0.948", "O 1.609 -1.010 -0.652", "O 1.516 1.687 0.584", "Ti -1.713 0.762 -1.203", "O -2.199 -0.034 0.305", "O -0.777 2.290 -0.717", "O -3.137 1.171 -2.244", "O -1.097 -1.940 1.727", "O -0.540 -0.326 -2.121", "H 1.380 -0.422 3.115", "H 4.512 -0.669 0.758", "H 0.836 -0.810 -1.248", "H -1.789 -0.795 0.829", "H -0.660 3.020 -1.348", "H -4.069 0.983 -2.046", "H -0.197 -1.579 1.939", "H -0.935 -2.740 1.204", "H -0.753 -0.796 -2.943", "H 0.670 1.953 0.130"]}, "run_times": ["search by a learned potential (OrbMol-v2) plus a model of solvation, 5 runs (6 to 21 atoms): 49 to 1,624 s each on 16 vCPUs (AMD EPYC).", "convergence of saddles, with the descents to their ends, by B3LYP-D4 in C-PCM water, in PySCF, 2 runs (21 atoms): 533 to 682 s each on 8 vCPUs (AMD EPYC).", "relaxation of the lowest candidates by B3LYP-D4 in C-PCM water, in PySCF, 4 runs (15 to 21 atoms): 377 to 774 s each on 8 vCPUs (AMD EPYC, Intel Xeon).", "vibrations by B3LYP-D4 in C-PCM water, in PySCF, 5 runs (15 to 21 atoms): 313 to 911 s each on 16 vCPUs (AMD EPYC, Intel Xeon).", "def2-TZVPD single points in PySCF, in four functionals in SMD water, and in ωB97M-V also in C-PCM and a vacuum, 9 runs (3 to 21 atoms): 18 to 1,248 s each on 4 vCPUs (AMD EPYC, Intel Xeon).", "search by a learned potential (OrbMol-v2) plus a model of solvation, 3 runs (3 to 9 atoms): 10 to 205 s each on 4 vCPUs (AMD EPYC, Intel Xeon).", "relaxation of the lowest candidates by B3LYP-D4 in C-PCM water, in PySCF, 3 runs (3 to 9 atoms): 16 to 163 s each on 4 vCPUs (AMD EPYC).", "vibrations by B3LYP-D4 in C-PCM water, in PySCF, 3 runs (3 to 9 atoms): 7 to 149 s each on 4 vCPUs (AMD EPYC)."]}